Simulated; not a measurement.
{"formula": "RbSr2PuBr8", "space_group": "P2/m", "property": "effective masses", "method": {"name": "r²SCAN+rVV10 without spin–orbit coupling or phonons, as the bare bands' conductivity masses, averaged over each edge's carriers at 300 K", "program": "The DFT code and BoltzTraP2 26.3.1"}, "notes": ["A carrier's mass is the harmonic mean over directions.", "The distance to the next band is the least at one k-point, among the states within 0.1 eV of the edge.", "A density-of-states mass is that of one band with both spins which would hold as many carriers.", "The moments are held in their order, which a real crystal may have lost at 300 K. Another order, even of nearly the same energy, can halve or double a heavy mass.", "Values are capped at 50 mₑ. A heavier mass is only rough, and the interpolation's noise can make it far too light.", "In reality an actinide's 5f bands are much changed by spin–orbit coupling and by correlation, which are left out, so the figures for any edge that is made of them are only a rough guide.", "Coordinates of k are in the reciprocal axes of the conventional cell.", "The remaining notes are on the crystal's structure and ground state.", "A partly filled 5f shell has several states in r²SCAN, and a calculation can end in one that is up to 0.1 eV per atom above the lowest, with another gap and another ranking of the magnetic orders.", "r²SCAN puts the filled 5f levels of plutonium too high and the empty ones too low, so the real gap may be much wider than r²SCAN's, as it was by 1.5 to 2 eV in our tests of three dioxides.", "With spin–orbit coupling a gap in r²SCAN+rVV10 is usually too narrow, so it needn't be nearer the real one than the gap without.", "r²SCAN+rVV10 can choose the wrong magnetic order, or give one to a crystal that really has none."], "caution": "Some of these results are doubtful; see the notes after them.", "values": {"electron_mass_mₑ": 39, "electron_masses_by_direction_mₑ": {"at 3° from [101]": 15, "at 2° from [10−1]": "over 50", "along b": "over 50"}, "electron_density_of_states_mass_mₑ": 12, "effective_density_of_conduction_states_at_300_K_per_cm3": 9.9e+20, "conduction_bottom_at": "zone-boundary point k = (0.5, 0.5, 0)", "distance_to_the_next_conduction_band_of_its_spin_eV": 0.05, "distance_to_the_conduction_bottom_of_the_other_spin_eV": 1.68, "hole_mass_mₑ": "over 50", "hole_masses_by_direction_mₑ": {"at 20° from the normal to the bc plane": "over 50", "at 20° from c": "over 50", "along b": "over 50"}, "hole_density_of_states_mass_mₑ": 19, "effective_density_of_valence_states_at_300_K_per_cm3": 2.1e+21, "valence_top_at": "zone-boundary point k = (0, 0.5, 0)", "distance_to_the_next_valence_band_of_its_spin_eV": 0.04, "distance_to_the_valence_top_of_the_other_spin_eV": 1.06}, "structure": {"cell": {"a": 6.87, "b": 9.471, "c": 6.982, "beta": 90.03}, "sites": [["Rb", "1a", 0, 0, 0], ["Sr", "2l", 0.5, 0.2473, 0.5], ["Pu", "1b", 0, 0.5, 0], ["Br", "2m", 0.2547, 0, 0.6115], ["Br", "2n", 0.2456, 0.5, 0.6569], ["Br", "4o", 0.2504, 0.2828, 0.1429]], "relaxed_in": "r²SCAN+rVV10", "starting_structure": "a calculated one from the Alexandria database"}, "ground_state": {"method": "r²SCAN+rVV10", "program": "dft", "energy_above_hull_meV_per_atom": 85, "magnetic_order": "ferromagnetic", "kind_of_order_is_decided_in_this_method": false}, "notes_on_the_results": {"notes": ["Electrons, whose edge lies at the zone-boundary point k = (0.5, 0.5, 0): 14.8 mₑ at 3° from [101], 110 at 2° from [10−1] and 2900 along b, with a harmonic mean of 38.8. Their density-of-states mass, that of one band with both spins which would hold as many carriers as all their valleys do, is 11.6 mₑ. At the edge's own wavevector, the next band of its spin lies 0.06 eV higher. Among the states within 0.1 eV of the edge, that vertical distance falls to about 0.05 eV. The other spin's edge lies about 1.68 eV higher.", "The valence band comes within 0.02 eV of its top at the zone-boundary point k = (0.5, 0.5, 0) too.", "Holes, whose edge lies at the zone-boundary point k = (0, 0.5, 0): 300 mₑ at 20° from the normal to the bc plane, 890 at 20° from c and 28000 along b, with a harmonic mean of 670. Their band comes within 0.02 eV of that edge at the zone-boundary point k = (0.5, 0.5, 0), where the gap counts as direct. Their density-of-states mass, that of one band with both spins which would hold as many carriers as all their valleys do, is 18.8 mₑ. At the edge's own wavevector, the next band of its spin lies 0.09 eV lower. Among the states within 0.1 eV of the edge, that vertical distance falls to about 0.04 eV. The other spin's edge lies about 1.06 eV lower.", "HSE06 puts the conduction bottom at zone-boundary point k = (0.5, 0, 0), so the electrons' masses may differ from these.", "HSE06 puts the valence top at Γ, so the holes' masses may differ from these.", "The gap of these bands, 1.10 eV, is well under HSE06's, 3.43, so their edges may be other states than the real ones, or have other shapes.", "The remaining notes are on the crystal's structure and ground state.", "The ground state's moments on plutonium are the spins alone, without the orbital moments that spin–orbit coupling brings. The real moments on plutonium, and their order, may be quite different, or they may vanish.", "The magnetic order is undecided, since the lowest states are too close to rank with confidence."], "on_the_method": {"known_error": "We have no test on magnets or on bands as narrow as its electrons' and holes', whose masses depend strongly on the functional, and whose real carriers often hop as small polarons."}}, "run_times": {"this_property": ["r²SCAN+rVV10 single point with band energies, 4 runs (12 atoms, 96 k-points, spin-polarised): from 61 s (bands at 40 k-points) to 2.6 min (bands at 320 k-points) on 16 vCPUs (Intel Xeon), summing to 7.3 min.", "BoltzTraP2, band interpolation and Boltzmann transport (12 atoms, 5 bands, 124 irreducible k-points): 2 s on 4 vCPUs (AMD EPYC).", "Together these used 2.0 vCPU-hours."]}}